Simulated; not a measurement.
{"material": "amorphous Sn₆₄Zn₂₅Ge₁₁ oxide", "nominal_atomic_percent": {"Ge": 4.0, "O": 63.64, "Sn": 23.27, "Zn": 9.09}, "how_its_cells_were_made": "The learned potential PET-MAD-S 1.6 cooled 6 melts of about 99 atoms (starting temperature 3300 to 3700 K) at 72 to 81 K/ps, with its pressure corrected to DFT's, to 45% of their starting temperature, and then to 300 K in a few ps. VASP, in r²SCAN+rVV10 without spin, then relaxed each glass's atoms and volume at 0 K. Springs kept the hot anions from pairing. So fast a quench leaves more disorder than a real glass has, and the composition may really crystallise or unmix.", "cell": "Number 6 of 6. One cell's values scatter about the glass's.", "atoms_in_the_cell": {"Ge": 4, "O": 63, "Sn": 23, "Zn": 9}, "structure": {"method": "A learned potential's quench, last relaxed in r²SCAN+rVV10 by our DFT code.", "cubic_cell_side_angstrom": 10.651, "positions_angstrom": {"Ge": [[3.44, 7.35, 3.4], [6.52, 0.55, 2.28], [5.88, 0.41, 5.76], [1.1, 6.62, 9.09]], "O": [[1.11, 8.16, 2.83], [6.28, 2.66, 10.51], [2.63, 7.7, 5.01], [7.17, 7.06, 5.48], [9.13, 5.07, 3.72], [1.72, 2.25, 4.28], [1.53, 5.0, 9.96], [7.33, 1.48, 5.57], [2.82, 10.36, 4.53], [0.53, 5.74, 7.48], [8.61, 7.72, 7.52], [2.89, 6.85, 8.43], [5.36, 0.98, 3.76], [8.93, 9.93, 6.04], [4.64, 7.36, 10.63], [7.92, 10.51, 3.37], [8.24, 1.52, 8.79], [6.31, 3.76, 5.34], [8.85, 9.67, 9.1], [9.78, 2.26, 6.11], [6.94, 2.28, 2.42], [5.57, 9.46, 5.12], [10.22, 9.78, 0.88], [4.93, 6.84, 4.16], [2.61, 2.62, 7.3], [3.92, 3.94, 4.75], [3.96, 3.18, 2.23], [6.56, 4.76, 2.88], [10.58, 10.62, 3.66], [9.97, 6.47, 9.57], [4.75, 5.42, 7.06], [1.02, 5.16, 4.5], [6.12, 9.76, 9.78], [6.24, 10.61, 7.42], [6.21, 2.94, 7.83], [4.35, 1.56, 9.25], [10.3, 2.08, 0.68], [4.87, 0.65, 1.24], [8.84, 7.8, 3.12], [0.4, 0.49, 8.92], [1.14, 3.53, 2.09], [10.63, 5.92, 1.52], [1.96, 0.31, 1.88], [8.57, 4.74, 6.2], [0.78, 10.45, 6.18], [8.86, 4.01, 8.63], [2.91, 5.9, 2.53], [8.78, 4.39, 0.62], [2.93, 9.83, 10.26], [6.93, 6.07, 9.12], [5.45, 7.93, 7.88], [2.29, 2.41, 10.55], [10.57, 7.66, 5.16], [9.59, 2.41, 3.44], [7.86, 0.33, 0.83], [2.96, 10.52, 7.59], [1.66, 7.46, 0.04], [4.51, 1.56, 5.95], [0.89, 8.3, 8.16], [7.87, 7.86, 0.34], [6.25, 9.35, 2.03], [3.52, 8.71, 2.22], [4.28, 4.75, 10.27]], "Sn": [[6.27, 1.09, 9.05], [9.16, 5.82, 7.84], [1.51, 9.15, 1.04], [4.28, 2.8, 0.24], [9.07, 0.85, 4.74], [2.46, 1.09, 5.95], [7.34, 5.33, 4.61], [5.32, 7.68, 5.91], [4.8, 9.26, 0.57], [4.58, 3.47, 6.68], [0.17, 4.12, 0.42], [8.13, 2.83, 7.12], [8.36, 9.19, 1.77], [4.83, 6.2, 8.94], [10.48, 6.57, 3.34], [10.19, 9.61, 7.61], [2.39, 1.11, 9.06], [9.44, 0.64, 10.22], [5.51, 3.12, 3.56], [0.59, 1.59, 2.53], [2.45, 4.08, 3.47], [7.33, 8.26, 9.03], [1.15, 9.25, 4.57]], "Zn": [[8.32, 3.61, 2.31], [8.96, 6.37, 0.59], [8.56, 8.32, 5.09], [10.23, 3.78, 4.91], [3.67, 0.28, 2.9], [2.83, 8.81, 8.44], [7.33, 4.14, 9.9], [1.45, 6.47, 6.04], [3.02, 6.06, 0.54]]}}, "density": {"method": "The volume that VASP's r²SCAN+rVV10 gave after the learned potential's quench.", "known_error": "It was 4% from the measured density (root mean square) in 45 oxide glasses and dense films.", "g_per_cm3": 6.35}, "thermal_conductivity": {"method": "Calculated by the harmonic theory of Allen and Feldman, in r²SCAN+rVV10 without spin, by our plane-wave PAW DFT code. That relaxed the cell's atoms again at its volume, to 0.003 eV/Å, and found its force constants by perturbation theory, at 500 eV and Γ. They were interpolated to 4×4×4 wavevectors, with the long-ranged forces of the Born charges. A mode's diffusivity sums its couplings to the others by the heat flux, and we gave that sum's delta function a Gaussian's standard deviation of 1.1 meV, which is four spacings of the lower half of the modes. The modes have Bose–Einstein statistics, and the structure is frozen at every temperature. Anharmonicity, the long free paths of sound waves, any electrons' heat and a film's interfaces are left out.", "known_error": "It usually reads low, and it failed its check on films. For about 55 bulk oxide glasses at room temperature, it gave a median 0.8 of the measured value, and 0.65 to 1.1 for eight in ten. About a quarter of those were measured as diffusivities, which we multiplied by our own heat capacities. For 19 oxide and nitride films the median was 0.8 too, but that range was 0.5 to 1.6, and it predicted the changes between one laboratory's films no better than assuming none. In–Zn and In–Ga–Zn oxides read 0.45 to 0.75, and no oxide of Hf or Zr could be checked. Other temperatures are nearly unchecked, and the cold values can be much lower still, as Si₃N₄'s was at 100 K.", "at_300_k_w_per_m_k": 0.808, "along_x_y_and_z_at_300_k_w_per_m_k": [0.789, 0.824, 0.812], "by_temperature_w_per_m_k": {"100 K": 0.426, "150 K": 0.576, "200 K": 0.682, "250 K": 0.756, "300 K": 0.808, "400 K": 0.872, "500 K": 0.907, "600 K": 0.928}}, "dielectric_response": {"method": "Perturbation theory in r²SCAN+rVV10 by our DFT code, on a shifted 2×2×2 mesh, with the ions' part from the harmonic modes at Γ. One soft mode can dominate that part in a cell.", "known_error": "These weren't themselves checked against measurements. In 356 oxide cells both constants were a median 2% above those of a method in VASP, whose static constant erred by about 25% against measured oxides. That one was 1.6 to 1.8 times too high for five of nine films with much La or Zr, and only 0.4 to 0.6 of the four highest measured constants, those of Nb₂O₅, SrTa₂O₆, LaLuO₃ and a bismuth borate.", "electronic_dielectric_constant": 4.27, "static_dielectric_constant": 16.5, "mean_born_charges_e": {"Ge": 3.88, "O": -2.06, "Sn": 4.1, "Zn": 2.21}}, "run_times": ["r²SCAN+rVV10 relaxation, perturbation theory with a field and Allen–Feldman sums in our DFT code (99 atoms): 664 s on 16 vCPUs (AMD EPYC)."]}